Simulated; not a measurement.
{"formula": "Sr3YCr2O8", "space_group": "P1", "property": "effective masses", "method": {"name": "r²SCAN+U without spin–orbit coupling or phonons, as the bare bands' conductivity masses, averaged over each edge's carriers at 300 K", "program": "The DFT code and BoltzTraP2 26.3.1"}, "notes": ["A carrier's mass is the harmonic mean over directions.", "The distance to the next band is the least at one k-point, among the states within 0.1 eV of the edge.", "The moments are held in their order, which a real crystal may have lost at 300 K. Another order, even of nearly the same energy, can halve or double a heavy mass.", "Values are capped at 50 mₑ. A heavier mass is only rough, and the interpolation's noise can make it far too light.", "These masses can depend strongly on the U, and with the same U two codes differed by a quarter in one of our tests. Real carriers in such a crystal may hop as small polarons, which are left out.", "The remaining notes are on the crystal's structure and ground state.", "In our tests on oxides, the gap in r²SCAN with a U missed measured ones by 0.5 eV on average, and was about as often too wide as too narrow.", "r²SCAN+U can choose the wrong magnetic order, or give one to a crystal that really has none.", "With a U, an order of the d orbitals can distort a crystal far more than it really does."], "caution": "Some of these results are doubtful; see the notes after them.", "values": {"electron_mass_mₑ": 2.7, "electron_masses_by_direction_mₑ": {"along [1−10]": 0.92, "at 8° from the normal to the ab plane": "over 50", "at 7° from [110]": "over 50"}, "electron_density_of_states_mass_mₑ": 8.4, "effective_density_of_conduction_states_at_300_K_per_cm3": 6.1e+20, "distance_to_the_next_conduction_band_of_its_spin_eV": 1.67, "hole_mass_mₑ": 3.8, "hole_masses_by_direction_mₑ": {"along [1−10]": 1.3, "along [110]": 31, "normal to the ab plane": "over 50"}, "hole_density_of_states_mass_mₑ": 8.3, "effective_density_of_valence_states_at_300_K_per_cm3": 6e+20, "distance_to_the_next_valence_band_of_its_spin_eV": 0.17}, "structure": {"cell": {"a": 5.42, "b": 5.421, "c": 6.686, "alpha": 66.14, "beta": 89.57, "gamma": 88.84}, "sites": [["Sr", "1a", 0, 0, 0], ["Sr", "1a", 0.0037, 0.7144, 0.5752], ["Sr", "1a", 0.5031, 0.5035, 0.9953], ["Y", "1a", 0.476, 0.1929, 0.5604], ["Cr", "1a", 0.5024, 0.858, 0.285], ["Cr", "1a", 0.9996, 0.3604, 0.2843], ["O", "1a", 0.0506, 0.1868, 0.6073], ["O", "1a", 0.2512, 0.1206, 0.2735], ["O", "1a", 0.2572, 0.5997, 0.2906], ["O", "1a", 0.4859, 0.7374, 0.6054], ["O", "1a", 0.5169, 0.0322, 0.93], ["O", "1a", 0.7458, 0.5758, 0.3173], ["O", "1a", 0.7468, 0.1077, 0.3], ["O", "1a", 0.9875, 0.5191, 0.976]], "relaxed_in": "r²SCAN+U (U = 1 eV on Cr)", "starting_structure": "a guess, made by putting other elements into a known structure and scaling its cell"}, "ground_state": {"method": "r²SCAN+U", "program": "dft", "energy_above_hull_meV_per_atom": 15, "magnetic_order": "antiferromagnetic", "kind_of_order_is_decided_in_this_method": false}, "notes_on_the_results": {"notes": ["Electrons: 0.92 mₑ along [1−10], 120 at 8° from the normal to the ab plane and 470 at 7° from [110], with a harmonic mean of 2.73. Their density-of-states mass, with all bands and valleys, is 8.38 mₑ. At the edge's own wavevector, the next band of its spin lies 1.80 eV higher. Among the states within 0.1 eV of the edge, that vertical distance falls to about 1.67 eV.", "Holes: 1.34 mₑ along [1−10], 31.3 along [110] and 210 normal to the ab plane, with a harmonic mean of 3.83. Their density-of-states mass, with all bands and valleys, is 8.26 mₑ. At the edge's own wavevector, the next band of its spin lies 0.31 eV lower. Among the states within 0.1 eV of the edge, that vertical distance falls to about 0.17 eV.", "The gap of these bands, 0.37 eV, is well under HSE06's, 1.95, but HSE06 can overstate the gaps of such compounds, so either may be the nearer.", "The real crystal may be a metal, without these band edges.", "The magnetic cell is twice as large as the crystal's primitive cell. That folds the bands, so the next band can be the same one, brought from another wavevector.", "The remaining notes are on the crystal's structure and ground state.", "The crystal's relaxation began in space group Amm2 with 14 atoms in the primitive cell, and didn't keep that symmetry.", "The magnetic order is undecided, since the lowest states are too close to rank with confidence.", "The gap depends on the order: in r²SCAN+U and on the same k-points, another state, with a net moment of 1.0 μB per formula unit, has a gap that is 0.07 eV wider."], "on_the_method": {"known_error": "We have no test on magnets or on bands as narrow as its holes', whose masses depend strongly on the functional and the U, and whose real carriers often hop as small polarons."}}, "run_times": {"this_property": ["r²SCAN+U single point with band energies, 6 runs (28 atoms, 120 k-points, spin-polarised): from 84 s (bands at 1 k-point) to 3.9 min (bands at 320 k-points) on 16 vCPUs (AMD EPYC), summing to 18 min.", "BoltzTraP2, band interpolation and Boltzmann transport (28 atoms, 8 bands, 598 irreducible k-points): 7 s on 4 vCPUs (AMD EPYC).", "Together these used 4.9 vCPU-hours."]}}